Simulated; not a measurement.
{"formula": "CaMg(PO4)F", "space_group": "C2/c", "property": "electric field gradients and quadrupole couplings", "method": {"name": "r²SCAN", "program": "dft", "known_error": "In our tests on 74 crystals, 83 quadrupole couplings of various elements lay typically 10% from the measured ones, and within 25% four times in five, though small ones can be far off."}, "notes": ["The gradients are for atoms at rest. Vzz is the tensor's principal value of largest size. A coupling is the size of eQVzz/h, for the isotope's tabulated quadrupole moment Q (Stone, IAEA, INDC(NDS)-0833, 2021). A site's number counts its element's sites in the structure's order.", "The remaining notes are on the crystal's structure and ground state.", "The gap in r²SCAN is typically 20 to 30% too narrow, by our tests."], "values": {"sites": {"Ca": {"Vzz_1e21_V_per_m2": 5.18, "asymmetry": 0.53, "isotope": "43Ca", "quadrupole_coupling_size_MHz": 5.11, "highest_NQR_line_MHz": 1.06}, "Mg": {"Vzz_1e21_V_per_m2": -1.99, "asymmetry": 0.33, "Vzz_axis": "towards a neighbouring F", "isotope": "25Mg", "quadrupole_coupling_size_MHz": 9.59, "highest_NQR_line_MHz": 2.82}, "P": {"Vzz_1e21_V_per_m2": -0.5, "asymmetry": 0.46}, "O1": {"Vzz_1e21_V_per_m2": 8.82, "asymmetry": 0.04, "isotope": "17O", "quadrupole_coupling_size_MHz": 5.46, "highest_NQR_line_MHz": 1.64}, "O2": {"Vzz_1e21_V_per_m2": 8.66, "asymmetry": 0.03, "isotope": "17O", "quadrupole_coupling_size_MHz": 5.36, "highest_NQR_line_MHz": 1.61}, "F": {"Vzz_1e21_V_per_m2": -3.54, "asymmetry": 0.59}}}, "structure": {"cell": {"a": 6.517, "b": 8.733, "c": 6.918, "beta": 112.48}, "sites": [["Ca", "4e", 0, 0.337, 0.25], ["Mg", "4a", 0, 0, 0], ["P", "4e", 0, 0.679, 0.25], ["O", "8f", 0.1083, 0.2197, 0.6312], ["O", "8f", 0.1707, 0.4279, 0.9097], ["F", "4e", 0, 0.0838, 0.25]], "relaxed_in": "r²SCAN", "starting_structure": "a calculated one from the Materials Project"}, "ground_state": {"method": "r²SCAN", "program": "dft", "energy_above_hull_meV_per_atom": 0, "magnetic_order": "none"}, "run_times": {"this_property": ["r²SCAN single point with electric field gradients (16 atoms, 245 k-points): 5 s on 16 vCPUs (AMD EPYC)."]}}